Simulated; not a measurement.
{"formula": "Na5Pr4Ge4O16F", "space_group": "I-4", "property": "lattice thermal conductivity", "of": {"temperature_K": 600}, "method": {"name": "the phonons' Boltzmann equation with three-phonon, four-phonon and isotope scattering, and wave-like tunnelling between branches, on forces from r²SCAN", "program": "Our DFT code, phono3py 4.13 and FourPhonon 1.3, with our own scripts for the force constants", "known_error": "In our tests near 300 K, some in PBEsol, crystals that were too anharmonic for this method or had imaginary modes came out at 0.3 to 4 times the measured value."}, "notes": ["The crystal is taken as perfectly ordered, and any mixing of its elements on one kind of site, as in a solid solution, would usually lower the conductivity, and greatly if their masses differ widely.", "An element's sites are numbered in the order in which the structure lists them.", "Wavevectors q are in the reciprocal axes of the conventional cell.", "Our tests of these vibrations against measurement had no crystal with a partly filled 4f shell in the core.", "The remaining notes are on the crystal's structure and ground state.", "Pr is calculated as trivalent, with its 4f electrons held in the core, so their moment and levels are left out. Its PAW file is pslibrary's, regenerated with an added f projector that was set by agreement with VASP.", "Pr's filled 4f level can really lie above the anions' bands, and narrow the gap greatly.", "The gap in r²SCAN is usually too narrow, unless a real 4f level lies inside it."], "caution": "Some of these results are doubtful; see the notes after them.", "structure": {"cell": {"a": 12.128, "c": 5.711}, "sites": [["Na", "2a", 0, 0, 0], ["Na", "8g", 0.0868, 0.3953, 0.4741], ["Pr", "8g", 0.116, 0.8177, 0.4743], ["Ge", "8g", 0.1018, 0.248, 0.9895], ["O", "8g", 0.0351, 0.2195, 0.7236], ["O", "8g", 0.0458, 0.1723, 0.2205], ["O", "8g", 0.1061, 0.3902, 0.0445], ["O", "8g", 0.2039, 0.7618, 0.0748], ["F", "2b", 0, 0, 0.5]], "relaxed_in": "r²SCAN", "starting_structure": "a calculated one from the Materials Project"}, "values": {"conductivity_W_per_m_K": null}, "ground_state": {"method": "r²SCAN", "program": "our DFT code", "energy_above_hull_meV_per_atom": 3, "magnetic_order_without_4f_moments": "none"}, "notes_on_the_results": {"notes": ["The conductivity isn't settled, since at 600 K the calculated widths of its phonons are on average 11.7% of their frequencies, and we trust this perturbation theory only up to 8%. Without four-phonon scattering, whose calculated rates are unsure once they are so high, the mean width would be 6.8%. The fitted force constants give no imaginary phonon.", "The solution itself came to 0.93 W/(m K), as a mean over directions. That and the figures below may be far off, and count as no values. In our tests, crystals that were too anharmonic mostly came out at 0.4 to 0.9 times their measured conductivities, but CuI at 4 times. The force constants were fitted to the forces in 70 randomly displaced supercells, with Born charges found by perturbation theory in our DFT code with r²SCAN.", "By direction, the solution came to 0.85 W/(m K) in the plane of a and b, and 1.10 along c.", "The heat capacity is 2.77 MJ/(m³ K). In displacements as large as classical thermal motion's, the cubic forces are 23% of the harmonic ones. The strongest bonds set that figure, which says little of a loosely held atom. Over all the modes, most of which carry little heat, the phonons' widths are on average 11.7% of their frequencies, and would be 6.8% without four-phonon scattering. Four-phonon collisions make 24% of the scattering of those that carry the heat.", "Half of the heat is carried by phonons below 39 cm⁻¹, and nine tenths below 334, in a spectrum that reaches 834 and whose widest gap runs from 490 to 678. Half is carried by free paths of over 6.2 nm, in modes that hold 0.40% of the heat capacity. Half is carried by phonons that are faster than 2.5 km/s, and half by those that live longer than 2.0 ps. These medians follow whichever modes still carry the heat, so more scattering can raise them.", "By frequency, in steps of 100 cm⁻¹ from zero, the shares of the heat are 81, 5, 4, 1, 4, 0 and 1%, with 5% above 700. By branch, counted from the lowest at each wavevector, the first 6 carry 25, 41, 5, 5, 1 and 1%, and the other 84 together 22%.", "These are the 8 modes with the largest shares of the heat on this mesh of 162 wavevectors, each with its number of equivalent wavevectors, its frequency, speed and lifetime, and their joint share: branch 2 at q = (1/3, 0, 0), ×4, 26 cm⁻¹, 2.6 km/s, 9.0 ps, 9.9%; branch 2 at q = (1/3, 0, 1/9), ×8, 32 cm⁻¹, 2.8 km/s, 3.9 ps, 7.6%; branch 1 at q = (0, 0, 1/9), ×2, 19 cm⁻¹, 2.9 km/s, 15 ps, 6.2%; branch 2 at q = (0, 0, 1/9), ×2, 19 cm⁻¹, 2.9 km/s, 15 ps, 6.2%; branch 1 at q = (1/3, 0, 1/9), ×8, 29 cm⁻¹, 2.5 km/s, 3.1 ps, 4.9%; branch 1 at q = (1/3, 0, 0), ×4, 24 cm⁻¹, 2.6 km/s, 3.5 ps, 3.9%; branch 2 at q = (1/3, 1/3, 1/9), ×8, 40 cm⁻¹, 2.6 km/s, 2.6 ps, 3.8%; branch 2 at q = (1/3, 0, 2/9), ×8, 45 cm⁻¹, 2.7 km/s, 2.4 ps, 3.3%. The modes nearest Γ also stand for the longer waves that the mesh misses, so their shares, and those of the lowest frequencies, depend on the mesh. The four-phonon rates are sampled at random, so the lifetime and share of a mode that is scattered mostly that way can be far off.", "It would be 14% higher without four-phonon scattering, the same with one isotope of each element, and the same by relaxation times, which treat every collision as resisting the flow. Tunnelling between modes gives 66% of it, or 0.62 W/(m K), which is left out of the shares of the heat above. Our own correction for the longest sound waves, which phono3py's mesh samples poorly, gives 6% of the conductivity. In grains of 100 nm, whose walls scatter every phonon, it is 0.90 W/(m K), or 97% as much. That includes 0.62 W/(m K) of tunnelling, which was calculated again with the walls' scattering added to the modes' widths. Of the heat in those grains, tunnelling aside, half is carried below 45 cm⁻¹ and nine tenths below 402, and the lowest three branches carry 68%. With tunnelling, the conductivity within such a grain is 0.83 W/(m K) along a, 0.83 along b and 1.05 along c. Tunnelling isn't calculated again for the mean values without four-phonon scattering and with one isotope of each element, but is held at 0.62 W/(m K).", "By the fitted force constants, the lowest optical mode at Γ is 49 cm⁻¹, with 52% of its kinetic energy on Na (51% on Na1), 17% on O, 11% on Pr and 11% on Ge; and the lowest mode of the waves that double the cell, at q = (1/2, 1/2, 0), is 41 cm⁻¹, moving the atoms mostly perpendicular to c, with 49% of its kinetic energy on Pr, 23% on O and 22% on Ge. A mode can be low because its atoms are heavy, so these shares needn't show which atom is held most loosely.", "At 600 K its phonons are strongly damped. Heat then also shifts their frequencies, which is left out, and can change the value by a third or more. The 4f levels of Pr, which scatter phonons and hold heat in a real crystal, are left out.", "A separate calculation of its harmonic spectrum, by frozen waves, found no imaginary mode at its own wavevectors."]}, "run_times": {"this_property": ["Drawing of randomly displaced supercells: 3 s on 4 vCPUs (AMD EPYC).", "Our DFT code, r²SCAN single point, 72 runs: from 8 s (90 atoms, 4 k-points) to 31 s (150 atoms, 4 k-points) on 16 vCPUs, summing to 19 min.", "Our DFT code, r²SCAN single point, 2 runs (90 atoms, 1 k-point): 26 to 29 s each on 4 vCPUs (Intel Xeon).", "Our DFT code, r²SCAN DFPT permittivity and Born charges with their ground state (30 atoms, 24 k-points, 24-point k-mesh for the field's response in a reduced basis): 3.0 min on 16 vCPUs (AMD EPYC).", "phono3py and FourPhonon, phonon Boltzmann transport with three-phonon scattering and randomly sampled four-phonon processes, after a fit of force constants to given forces (30 atoms, 162 three-phonon q-points): 7.0 min on 16 vCPUs (Intel Xeon).", "Together these used 7.8 vCPU-hours."]}}